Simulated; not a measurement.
{"step": "SiH4* → SiH3* + H*", "covered_by": "Cl*, 11 in the cell, or 9.9 a nm²", "face": "CoSi₂(111)", "about": "Part of a network of reactions for the thermal atomic layer deposition of CoSi2 on itself. The slab was cut from the crystal at rev-vdW-DF2's lattice (a = 5.349 Å), and is 10.7 Å thick, with its lowest 50% of atoms held and Si outermost. In rev-vdW-DF2 it had the lowest surface energy of 18 endings of 9 low-index faces that aren't polar, each in its smallest cell, at chemical potentials midway between those of the film's equilibria with its two neighbouring solids. In rev-vdW-DF2's tests of this slab with Cl, CO and an adatom, a finer k-mesh than the energies' moved an energy of adsorption by up to 0.02 eV (1.6%), a wider cell (where the site was the same) by 0.01 eV (1.2%), and more held layers by 0.09 eV (7.5%), where the percentages are of those energies' mean size.", "method": "Plane-wave PAW DFT in our DFT code. rev-vdW-DF2 made the structures and vibrations, from starts that learned potentials proposed, and r²SCAN+rVV10, optB88-vdW and RPBE are single points on those structures. optB88-vdW is close kin to rev-vdW-DF2, so their agreement shows little. RPBE has no dispersion, so it binds large fragments too weakly, to the slab and to each other. A star marks what is adsorbed. Energies are electronic, with no zero-point energy unless they say so. PET-MAD ran with D3 dispersion. The slab is Co36Si72, with its lowest 54 atoms held, in a cell of 1.12 nm² by 30 Å, with a dipole correction. Its k-mesh is 2×2 shifted for structures and 3×3 shifted for energies, which are extrapolated from a Gaussian smearing of 0.2 eV. Each energy had a search for lower electronic states. rev-vdW-DF2's also tested for a magnet, and the other methods have spin only where it found one. In a bond or a structure the slab's atoms are marked (s) and the layer's (l), and z is from the slab's highest atom under the layer alone. Atoms count as bonded within 1.22 times the sum of their covalent radii plus 0.1 Å, and hollows of different stacking aren't told apart. Wavenumbers are with the slab held still, so by the reduced mass the stretch of a bond to one of its atoms is too low, by up to about half where that atom is much the lighter. The layer is held still too, so the stretch of a heavy atom's bond to one of its light atoms can be several times too low. The layer's copies are spectators, and whatever the equation names is added to them. Every structure has that same count, which stay whole on the slab but are arranged anew, and its energy is taken against the layer alone, as its own search arranged it, which needn't be the lowest way. What is added can squeeze the spectators into the rest of a small cell, which can cost more than on a wide face at this coverage. Only a metal atom that is added, bare or in a complex, may bond to spectators, and not if one of its ligands is their like. Any other bond to one counts as another species, and so as another step. Whether such a layer would form, or last at a process's temperature, isn't tested here. Each reactant and product is at its lowest found, in a cell of its own with the whole layer. But SiH4* was sought by landing the free molecule, so a lower form may lie behind a barrier. A path may pass through such a form, and the values still count from the given one.", "the_layer_alone_in_rev-vdW-DF2": {"copies_by_their_bonds": {"Cl to 1 Si": 9, "Cl to 1 Co and 1 Si": 2}, "it_rebuilds_the_face": "It moves atoms of the slab by up to about 1.5 Å."}, "search": "The learned potential PET-MAD began 18 scans and 40 guesses with the bonds half made, tried tops in 160 further arrangements of the spectators, and refined the lowest. DFT tried 2 of its lowest paths, and a lower one may exist. Moves between sites, of the spectators too, are taken to be faster than the step.", "known_errors": ["Against 15 barriers of small molecules on Ru, Rh, Ir and NiAl, derived from measurements (three are those of functionals that match molecular beams, one of them RPBE), the mean absolute error was 0.41 eV (46% of the mean size) in rev-vdW-DF2, 0.50 (55%) in r²SCAN+rVV10, 0.35 (39%) in optB88-vdW and 0.16 (18%) in RPBE. On average rev-vdW-DF2 put the 7 from the gas 0.56 eV (77%) too low, the 5 splittings on the surface 0.29 eV (31%) too low and the 3 recombinations 0.28 eV (22%) too high. In rev-vdW-DF2, 29 differences between them of over 0.2 eV (0.87 on average) were 58% off, and 86% had the right sign. So rev-vdW-DF2 missed our pass mark (0.2 eV and 25%, with differences under 50% off and 85% right in sign). RPBE met it. Trends between faces are barely tested. No measured case had a halogen, a precursor or a large ligand, or was on Mo or a silicide.", "That check is of clean faces. Among spectators only two values were checked, water's binding among O on Ru and CO's barrier to burning among O on Rh (with 0.44 of a layer, against the measured 0.5), and the mean absolute error was 0.18 eV (20% of the mean size) in rev-vdW-DF2, 0.33 (37%) in r²SCAN+rVV10, 0.18 (21%) in optB88-vdW and 0.27 (30%) in RPBE. These are too few for a pass.", "A lower arrangement may exist. A fragment that is no step's reactant has seldom had such a start.", "Of 161 random states and tops on covered faces, a search twice as long from another seed found one lower by over 0.1 eV for 29 (18%), by 1.12 eV at most, and only a higher one for 25. It found one for 1 of the 2 that had none.", "In 14 random cases with no spin in the narrower cells, VASP's r²SCAN+rVV10 gave the saddles' heights over their two ends within 0.008 eV of this program's on average (1.0% of their mean size), and 0.04 eV at worst."], "outcome": "The top is a saddle that was converged on DFT's forces, with a negative curvature along its mode. DFT relaxations from its two sides gave the structures before and after it. Those could stop at 0.05 eV/Å, so either may be a shelf and no true minimum.", "top_above_the_reactants_eV": {"covered": {"rev-vdW-DF2": 1.38, "r²SCAN+rVV10": 2.0, "optB88-vdW": 1.19, "RPBE": 2.04, "range": "0.85 eV, 51% of their mean size (0.81 eV without RPBE)"}}, "top_above_the_free_molecule_eV": {"covered": {"rev-vdW-DF2": 1.2, "r²SCAN+rVV10": 1.82, "optB88-vdW": 0.94, "RPBE": 2.13, "signs": "agree"}}, "top_above_the_products_eV": {"covered": {"rev-vdW-DF2": 0.74, "r²SCAN+rVV10": 0.95, "optB88-vdW": 0.71, "RPBE": 0.84, "range": "0.24 eV, 30% of their mean size (0.24 eV without RPBE)"}}, "reaction_energy_eV": {"covered": {"rev-vdW-DF2": 0.64, "r²SCAN+rVV10": 1.06, "optB88-vdW": 0.48, "RPBE": 1.2, "range": "0.72 eV, 85% of their mean size (0.58 eV without RPBE)", "signs": "agree"}, "clean": {"rev-vdW-DF2": -1.02, "r²SCAN+rVV10": -1.31, "optB88-vdW": -0.86, "RPBE": -0.82}}, "rates": {"about": "By transition-state theory, at kT/h over the highest in free energy of the top and the two sides, with no tunnelling, diffusion or count of equivalent paths. Where two fragments meet, a constant is per site, and is to be multiplied by both coverages. The adsorbate's atoms vibrate harmonically on a rigid slab, with imaginary modes and those under 50 cm⁻¹ raised to that, which understates the entropy of what is loosely bound. They leave out the layer's own vibrations and the entropy of its arrangements.", "°C": [200, 300, 400], "forward": {"rev-vdW-DF2_zero_point_change_to_the_top_eV": -0.03, "rev-vdW-DF2_prefactor_over_the_top_at_300_°C_per_s": "2.9e+10", "log10_rate_constant_per_s": {"rev-vdW-DF2": [-3.9, -1.4, 0.3], "r²SCAN+rVV10": [-10.5, -6.9, -4.3], "optB88-vdW": [-1.9, 0.2, 1.7], "RPBE": [-10.9, -7.2, -4.6], "range": [9.0, 7.4, 6.3], "range_without_RPBE": [8.6, 7.1, 6.0]}}, "backward": {"rev-vdW-DF2_zero_point_change_to_the_top_eV": -0.07, "rev-vdW-DF2_prefactor_over_the_top_at_300_°C_per_s": "1.1e+13", "log10_rate_constant_per_s": {"rev-vdW-DF2": [5.8, 7.1, 8.1], "r²SCAN+rVV10": [3.6, 5.3, 6.5], "optB88-vdW": [6.1, 7.4, 8.3], "RPBE": [4.7, 6.2, 7.3], "range": [2.5, 2.1, 1.8], "range_without_RPBE": [2.5, 2.1, 1.8]}}, "from_the_gas": {"about": "Of an ideal gas that is trapped at every collision, and then either leaves or takes this step, on 15 sites a nm². It assumes a free way to where the path begins, which may be a ready hole in the layer, so the real chance may be orders of magnitude lower.", "collisions_per_site_and_s_at_10_Pa": [14000.0, 13000.0, 12000.0], "log10_chance_per_collision_if_the_way_in_is_free": {"rev-vdW-DF2": [-15.8, -13.5, -11.8], "r²SCAN+rVV10": [-22.4, -18.9, -16.4], "optB88-vdW": [-13.1, -11.2, -9.9], "RPBE": [-25.7, -21.6, -18.8], "range": [12.6, 10.4, 8.9], "range_without_RPBE": [9.3, 7.7, 6.5]}}}, "in_rev-vdW-DF2": {"apart": {"SiH4*": "it lies clear of the slab", "H*": "H to 1 Co and 1 Si", "SiH3*": "Si to 1 Si"}, "along_the_path": {"before": {"eV_against_the_top_on_the_structures_mesh": -1.09, "parting_Si1–H4_Å": 1.49, "bonded": "it lies clear of the slab"}, "top": {"eV_against_the_top_on_the_structures_mesh": 0.0, "parting_Si1–H4_Å": 1.97, "bonded": "Si to 1 Si; H to 1 Si"}, "after": {"eV_against_the_top_on_the_structures_mesh": -0.65, "parting_Si1–H4_Å": 2.85, "bonded": "Si to 1 Si; H to 1 Co and 1 Si"}}, "at_the_top": {"bonds_to_the_slab_Å": {"Si1–Si(s)": [2.7], "H4–Si(s)": [1.65]}, "own_bonds_Å": {"Si1–H2": 1.48, "Si1–H3": 1.48, "Si1–H5": 1.48}, "bader_charge_e": -0.13, "bader_charges_e": {"Si1": 2.27, "H2": -0.62, "H3": -0.61, "H4": -0.53, "H5": -0.63}, "work_function_eV": {"the_layer_alone": 5.8, "with_it": 5.5}, "wavenumbers_cm-1": "902i 123 144 178 401 452 486 715 778 859 960 1503 2180 2217 2234", "to_the_nearest_spectators_Å": ["H3–Cl(l) 2.49", "Si1–Cl(l) 2.99", "Si1–Cl(l) 3.21"], "structure_Å": "Si1 0.00 0.00 2.11; H2 -0.87 0.79 3.01; H3 1.40 0.40 2.40; H4 -0.67 0.64 0.37; H5 -0.32 -1.45 2.17; Si(s) 0.57 0.03 -0.53; Cl(l) 3.33 0.76 0.88; Cl(l) -2.93 0.10 1.51; Cl(l) 2.44 -2.08 2.25"}}, "notes": ["On the clean face, the Si–H distance is already 2.01 Å in the minimum before the saddle, which is past what counts as a bond. ", "The two faces' tops are bound in unlike ways, so their difference includes a change of path.", "Where a top lies below the reactants or the products, the barrier is only the rise to the higher of those."], "doubts": ["Some of these results are doubtful; see the notes after them."], "notes_on_the_results": {"doubts": ["SiH4*, with the layer, moves an atom of the slab by about 1.47 Å, so it doesn't simply lie on the face as that was cut.", "H*, with the layer, moves an atom of the slab by about 1.44 Å, so it doesn't simply lie on the face as that was cut.", "SiH3*, with the layer, moves an atom of the slab by about 1.38 Å, so it doesn't simply lie on the face as that was cut.", "In rev-vdW-DF2 1 of 5 starts of SiH3* didn't stay as they were. The lowest of those moved an atom of the surface by 2.2 Å, 0.64 eV below the given state, which may be short-lived.", "The top, with the layer, moves an atom of the slab by about 1.21 Å, so it doesn't simply lie on the face as that was cut."]}, "run_times": ["a search for a fragment's layers with the learned potential PET-MAD (126 atoms): 2,509 s on 16 vCPUs (AMD EPYC).", "anneals by molecular dynamics, and relaxations with a learned potential, and not DFT (119 atoms): 93 s on one shared H100.", "relaxations with a learned potential, and not DFT (119 atoms): 2 s on one shared H100.", "rev-vdW-DF2 relaxation of a slab in our DFT code, 5 runs (119 atoms): 112 to 178 s each on 16 vCPUs (AMD EPYC, Intel Xeon).", "rev-vdW-DF2 single point on a slab in our DFT code, with a search for lower electronic states, 4 runs (119 to 124 atoms): 31 to 1,109 s each on 16 vCPUs (AMD EPYC, Intel Xeon).", "a search for a fragment's poses with the learned potential PET-MAD (113 atoms): 238 s on 16 vCPUs (AMD EPYC).", "a search for a step's saddles with the learned potential PET-MAD, 2 runs (113 to 124 atoms): 2,460 to 3,233 s each on 16 vCPUs (AMD EPYC).", "a search for a fragment's poses among spectators with the learned potential PET-MAD (124 atoms): 1,003 s on 16 vCPUs (Intel Xeon).", "rev-vdW-DF2 search for a saddle and its ends in our DFT code, with the learned potential PET-MAD choosing the steps (124 atoms): 1,228 s on 16 vCPUs (Intel Xeon).", "r²SCAN+rVV10 single point on a slab in our DFT code, with a search for lower electronic states, 2 runs (119 to 124 atoms): 303 to 434 s each on 16 vCPUs (Intel Xeon).", "optB88-vdW single point on a slab in our DFT code, with a search for lower electronic states, 2 runs (119 to 124 atoms): 53 to 130 s each on 16 vCPUs (AMD EPYC).", "RPBE single point on a slab in our DFT code, with a search for lower electronic states, 2 runs (119 to 124 atoms): 49 to 101 s each on 16 vCPUs (AMD EPYC, Intel Xeon).", "rev-vdW-DF2 force constants of an adsorbate by finite differences in our DFT code (124 atoms): 636 s on 16 vCPUs (AMD EPYC)."]}